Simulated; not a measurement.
{"formula": "C21H24O8S2", "space_group": "P1", "property": "electric field gradients and quadrupole couplings", "method": {"name": "r²SCAN+rVV10", "program": "dft", "known_error": "In our tests on 74 crystals, 83 quadrupole couplings of various elements lay typically 10% from the measured ones, and within 25% four times in five, though small ones can be far off."}, "notes": ["The gradients are for atoms at rest. Vzz is the tensor's principal value of largest size. A coupling is the size of eQVzz/h, for the isotope's tabulated quadrupole moment Q (Stone, IAEA, INDC(NDS)-0833, 2021). A site's number counts its element's sites in the structure's order.", "Our tests had no ²H. Where water or a CH₃, NH₃ or NH₄ group turns, a measured coupling is an average, and can be far smaller.", "The remaining notes are on the crystal's structure and ground state.", "In a crystal of molecules, the gap in r²SCAN+rVV10 was typically 35 to 45% narrower than by G₀W₀ in our tests."], "caution": "Some of these results are doubtful; see the notes after them.", "structure": {"cell": {"a": 5.251, "b": 8.024, "c": 13.266, "alpha": 94.18, "beta": 98.13, "gamma": 107.5}, "sites": [["C", "1a", 0, 0, 0], ["C", "1a", -0.0202, 0.1678, 0.3019], ["C", "1a", 0.0129, 0.0446, 0.2221], ["C", "1a", 0.0606, 0.6185, 0.2273], ["C", "1a", 0.0775, 0.187, 0.7977], ["C", "1a", 0.1656, 0.3571, 0.849], ["C", "1a", 0.1355, 0.5169, 0.5068], ["C", "1a", 0.1975, 0.6972, 0.5326], ["C", "1a", 0.2975, 0.4568, 0.448], ["C", "1a", 0.4164, 0.8136, 0.4998], ["C", "1a", 0.5156, 0.572, 0.4142], ["C", "1a", 0.5753, 0.7516, 0.4408], ["C", "1a", 0.6157, 0.4683, 0.1093], ["C", "1a", 0.6538, 0.5484, 0.7115], ["C", "1a", 0.7199, 0.2511, 0.6916], ["C", "1a", 0.7678, 0.9148, 0.1548], ["C", "1a", 0.803, 0.4227, 0.7423], ["C", "1a", 0.8196, 0.8575, 0.049], ["C", "1a", 0.8339, 0.6405, 0.1517], ["C", "1a", 0.8548, 0.1326, 0.7186], ["C", "1a", 1.0276, 0.474, 0.8212], ["H", "1a", -0.0309, 0.4235, 0.533], ["H", "1a", 0.0939, 0.6068, 0.8607], ["H", "1a", 0.0796, 0.7483, 0.5799], ["H", "1a", 0.163, 0.5384, 0.1901], ["H", "1a", 0.1942, 0.0049, 0.2345], ["H", "1a", 0.2019, 0.0546, 0.0465], ["H", "1a", 0.2091, 0.7454, 0.2581], ["H", "1a", 0.343, 0.3964, 0.9085], ["H", "1a", 0.4623, 0.9539, 0.5197], ["H", "1a", 0.449, 0.4936, 0.0607], ["H", "1a", 0.4371, 0.4803, 0.6894], ["H", "1a", 0.5344, 0.4007, 0.1719], ["H", "1a", 0.6366, 0.5208, 0.3685], ["H", "1a", 0.6861, 0.6542, 0.7729], ["H", "1a", 0.5425, 0.2093, 0.6315], ["H", "1a", 0.5941, 0.9643, 0.1496], ["H", "1a", 0.746, 0.843, 0.416], ["H", "1a", 0.6244, 0.7974, -0.0027], ["H", "1a", 0.6983, 0.3835, 0.0649], ["H", "1a", 0.723, 0.6097, 0.645], ["H", "1a", 0.787, -0.0008, 0.6801], ["H", "1a", 0.7821, 0.1719, 0.3154], ["H", "1a", 0.9085, 0.1038, 0.9868], ["H", "1a", 0.9805, 0.5536, 0.2906], ["O", "1a", 0.0228, 0.917, 0.9026], ["O", "1a", 0.0669, 0.2282, 0.2109], ["O", "1a", 0.0988, 0.1361, 0.4938], ["O", "1a", 0.2299, 0.9106, 0.7547], ["O", "1a", 0.4807, 0.1228, 0.9092], ["O", "1a", 0.4741, 0.2017, 0.391], ["O", "1a", 0.7059, 0.7552, 0.1991], ["O", "1a", 0.9504, 0.7303, 0.0718], ["S", "1a", 0.2335, 0.0336, 0.839], ["S", "1a", 0.2296, 0.2295, 0.4166]], "relaxed_in": "r²SCAN+rVV10", "starting_structure": "a measured one from the Crystallography Open Database"}, "values": {"sites": {"C1": {"Vzz_1e21_V_per_m2": 4.88, "asymmetry": 0.23}, "C2": {"Vzz_1e21_V_per_m2": 3.27, "asymmetry": 0.52}, "C3": {"Vzz_1e21_V_per_m2": 3.54, "asymmetry": 0.49}, "C4": {"Vzz_1e21_V_per_m2": 0.67, "asymmetry": 0.54}, "C5": {"Vzz_1e21_V_per_m2": -2.14, "asymmetry": 0.4}, "C6": {"Vzz_1e21_V_per_m2": 3.13, "asymmetry": 0.22}, "C7": {"Vzz_1e21_V_per_m2": 3.14, "asymmetry": 0.24}, "C8": {"Vzz_1e21_V_per_m2": 3.27, "asymmetry": 0.1}, "C9": {"Vzz_1e21_V_per_m2": -2.16, "asymmetry": 0.2}, "C10": {"Vzz_1e21_V_per_m2": 3.68, "asymmetry": 0.01}, "C11": {"Vzz_1e21_V_per_m2": 3.15, "asymmetry": 0.23}, "C12": {"Vzz_1e21_V_per_m2": 3.22, "asymmetry": 0.08}, "C13": {"Vzz_1e21_V_per_m2": 0.59, "asymmetry": 0.44}, "C14": {"Vzz_1e21_V_per_m2": 0.81, "asymmetry": 0.66}, "C15": {"Vzz_1e21_V_per_m2": 2.69, "asymmetry": 0.08}, "C16": {"Vzz_1e21_V_per_m2": 3.22, "asymmetry": 0.31}, "C17": {"Vzz_1e21_V_per_m2": 3.61, "asymmetry": 0.17}, "C18": {"Vzz_1e21_V_per_m2": 3.45, "asymmetry": 0.15}, "C19": {"Vzz_1e21_V_per_m2": 4.07, "asymmetry": 0.99}, "C20": {"Vzz_1e21_V_per_m2": 3.2, "asymmetry": 0.21}, "C21": {"Vzz_1e21_V_per_m2": 2.79, "asymmetry": 0.02}, "H1": {"Vzz_1e21_V_per_m2": 2.82, "asymmetry": 0.06, "isotope": "2H", "quadrupole_coupling_size_MHz": 0.195, "highest_NQR_line_MHz": 0.149}, "H2": {"Vzz_1e21_V_per_m2": 2.85, "asymmetry": 0.08, "isotope": "2H", "quadrupole_coupling_size_MHz": 0.197, "highest_NQR_line_MHz": 0.151}, "H3": {"Vzz_1e21_V_per_m2": 2.87, "asymmetry": 0.06, "isotope": "2H", "quadrupole_coupling_size_MHz": 0.198, "highest_NQR_line_MHz": 0.152}, "H4": {"Vzz_1e21_V_per_m2": 2.84, "asymmetry": 0.04, "isotope": "2H", "quadrupole_coupling_size_MHz": 0.196, "highest_NQR_line_MHz": 0.149}, "H5": {"Vzz_1e21_V_per_m2": 2.75, "asymmetry": 0.06, "isotope": "2H", "quadrupole_coupling_size_MHz": 0.19, "highest_NQR_line_MHz": 0.145}, "H6": {"Vzz_1e21_V_per_m2": 2.68, "asymmetry": 0.08, "isotope": "2H", "quadrupole_coupling_size_MHz": 0.185, "highest_NQR_line_MHz": 0.143}, "H7": {"Vzz_1e21_V_per_m2": 2.87, "asymmetry": 0.04, "isotope": "2H", "quadrupole_coupling_size_MHz": 0.199, "highest_NQR_line_MHz": 0.151}, "H8": {"Vzz_1e21_V_per_m2": 2.89, "asymmetry": 0.05, "isotope": "2H", "quadrupole_coupling_size_MHz": 0.2, "highest_NQR_line_MHz": 0.152}, "H9": {"Vzz_1e21_V_per_m2": 2.88, "asymmetry": 0.03, "isotope": "2H", "quadrupole_coupling_size_MHz": 0.199, "highest_NQR_line_MHz": 0.151}, "H10": {"Vzz_1e21_V_per_m2": 2.83, "asymmetry": 0.02, "isotope": "2H", "quadrupole_coupling_size_MHz": 0.195, "highest_NQR_line_MHz": 0.148}, "H11": {"Vzz_1e21_V_per_m2": 2.81, "asymmetry": 0.03, "isotope": "2H", "quadrupole_coupling_size_MHz": 0.194, "highest_NQR_line_MHz": 0.147}, "H12": {"Vzz_1e21_V_per_m2": 2.78, "asymmetry": 0.03, "isotope": "2H", "quadrupole_coupling_size_MHz": 0.192, "highest_NQR_line_MHz": 0.145}, "H13": {"Vzz_1e21_V_per_m2": 2.92, "asymmetry": 0.05, "isotope": "2H", "quadrupole_coupling_size_MHz": 0.202, "highest_NQR_line_MHz": 0.154}, "H14": {"Vzz_1e21_V_per_m2": 2.8, "asymmetry": 0.04, "isotope": "2H", "quadrupole_coupling_size_MHz": 0.193, "highest_NQR_line_MHz": 0.147}, "H15": {"Vzz_1e21_V_per_m2": 2.81, "asymmetry": 0.07, "isotope": "2H", "quadrupole_coupling_size_MHz": 0.194, "highest_NQR_line_MHz": 0.149}, "H16": {"Vzz_1e21_V_per_m2": 2.67, "asymmetry": 0.03, "isotope": "2H", "quadrupole_coupling_size_MHz": 0.184, "highest_NQR_line_MHz": 0.14}, "H17": {"Vzz_1e21_V_per_m2": 2.87, "asymmetry": 0.05, "isotope": "2H", "quadrupole_coupling_size_MHz": 0.199, "highest_NQR_line_MHz": 0.152}, "H18": {"Vzz_1e21_V_per_m2": 2.56, "asymmetry": 0.04, "isotope": "2H", "quadrupole_coupling_size_MHz": 0.177, "highest_NQR_line_MHz": 0.135}, "H19": {"Vzz_1e21_V_per_m2": 2.79, "asymmetry": 0.03, "isotope": "2H", "quadrupole_coupling_size_MHz": 0.193, "highest_NQR_line_MHz": 0.146}, "H20": {"Vzz_1e21_V_per_m2": 2.8, "asymmetry": 0.03, "isotope": "2H", "quadrupole_coupling_size_MHz": 0.194, "highest_NQR_line_MHz": 0.147}, "H21": {"Vzz_1e21_V_per_m2": 2.86, "asymmetry": 0.07, "isotope": "2H", "quadrupole_coupling_size_MHz": 0.198, "highest_NQR_line_MHz": 0.152}, "H22": {"Vzz_1e21_V_per_m2": 2.6, "asymmetry": 0.07, "isotope": "2H", "quadrupole_coupling_size_MHz": 0.179, "highest_NQR_line_MHz": 0.138}, "H23": {"Vzz_1e21_V_per_m2": 2.59, "asymmetry": 0.09, "isotope": "2H", "quadrupole_coupling_size_MHz": 0.179, "highest_NQR_line_MHz": 0.138}, "H24": {"Vzz_1e21_V_per_m2": 2.86, "asymmetry": 0.04, "isotope": "2H", "quadrupole_coupling_size_MHz": 0.198, "highest_NQR_line_MHz": 0.15}, "O1": {"Vzz_1e21_V_per_m2": 16.6, "asymmetry": 0.9, "Vzz_axis": "at 31° to its shortest bond (to C)", "isotope": "17O", "quadrupole_coupling_size_MHz": 10.3, "highest_NQR_line_MHz": 2.77}, "O2": {"Vzz_1e21_V_per_m2": -20.8, "asymmetry": 0.23, "Vzz_axis": "at 89° to its shortest bond (to C)", "isotope": "17O", "quadrupole_coupling_size_MHz": 12.9, "highest_NQR_line_MHz": 3.82}, "O3": {"Vzz_1e21_V_per_m2": 11.8, "asymmetry": 0.18, "Vzz_axis": "towards a neighbouring S", "isotope": "17O", "quadrupole_coupling_size_MHz": 7.29, "highest_NQR_line_MHz": 2.17}, "O4": {"Vzz_1e21_V_per_m2": 11.6, "asymmetry": 0.07, "Vzz_axis": "towards a neighbouring S", "isotope": "17O", "quadrupole_coupling_size_MHz": 7.18, "highest_NQR_line_MHz": 2.15}, "O5": {"Vzz_1e21_V_per_m2": 11.3, "asymmetry": 0.09, "Vzz_axis": "towards a neighbouring S", "isotope": "17O", "quadrupole_coupling_size_MHz": 7.01, "highest_NQR_line_MHz": 2.1}, "O6": {"Vzz_1e21_V_per_m2": 11.9, "asymmetry": 0.22, "Vzz_axis": "towards a neighbouring S", "isotope": "17O", "quadrupole_coupling_size_MHz": 7.38, "highest_NQR_line_MHz": 2.19}, "O7": {"Vzz_1e21_V_per_m2": -19.1, "asymmetry": 0.94, "Vzz_axis": "at 90° to its shortest bond (to C)", "isotope": "17O", "quadrupole_coupling_size_MHz": 11.8, "highest_NQR_line_MHz": 3.15}, "O8": {"Vzz_1e21_V_per_m2": -18.8, "asymmetry": 0.89, "Vzz_axis": "at 89° to its shortest bond (to C)", "isotope": "17O", "quadrupole_coupling_size_MHz": 11.6, "highest_NQR_line_MHz": 3.14}, "S1": {"Vzz_1e21_V_per_m2": 7.8, "asymmetry": 0.11, "isotope": "33S", "quadrupole_coupling_size_MHz": 13.1, "highest_NQR_line_MHz": 6.56}, "S2": {"Vzz_1e21_V_per_m2": -1.43, "asymmetry": 0.72, "isotope": "33S", "quadrupole_coupling_size_MHz": 2.4, "highest_NQR_line_MHz": 1.3}}}, "ground_state": {"method": "r²SCAN+rVV10", "program": "dft", "energy_above_hull_meV_per_atom": 245, "magnetic_order": "none"}, "notes_on_the_results": {"notes": ["By Löwdin's projections, O2's p orbital along the axis of Vzz holds 1.88 electrons, and the two across it 1.38 each on average; O7's p orbital along the axis of Vzz holds 1.88 electrons, and the two across it 1.43 each on average; O8's p orbital along the axis of Vzz holds 1.89 electrons, and the two across it 1.43 each on average. These counts move charge from anions to cations, so they compare only between sites with like neighbours, and to about 0.03 electron. In our tests such counts followed large changes of a gradient, but not always those of about 10%.", "Where the asymmetry is near 1, Vzz's sign and axis say little.", "The remaining notes are on the crystal's structure and ground state.", "Its volume ends 8% smaller than in the measured structure from which it began. The calculation leaves out thermal and zero-point expansion."]}, "run_times": {"this_property": ["r²SCAN+rVV10 single point with electric field gradients (55 atoms, 84 k-points): 57 s on 16 vCPUs (Intel Xeon).", "r²SCAN+rVV10 single point (55 atoms, 84 k-points): 57 s on 16 vCPUs (AMD EPYC).", "Together these used 30 vCPU-minutes."]}}